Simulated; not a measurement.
{"formula": "AuZn3", "space_group": "P6_3/mmc", "property": "Bader charges", "method": {"name": "r²SCAN, with Bader's analysis of the density", "program": "our DFT code", "known_error": "In our tests on over 100 crystals, our DFT code's and VASP's mean charges of an element differed by 0.01 e in the median, and by about 0.3 e at most, in perchlorates, where our DFT code's match a calculation with all the electrons."}, "notes": ["A Bader charge is not an oxidation state: in a salt it's usually smaller, and in an alloy it also counts how the atoms share the space.", "Our own script averages the atoms' charges, and gives any maximum of the density on a bond between two like atoms of a non-metal or metalloid to those atoms.", "Electrons between the atoms, as in an electride, count as an atom's unless the density has a maximum there.", "The values leave out spin–orbit coupling."], "caution": "The crystal's structure or ground state is in some doubt; see the notes after the results.", "values": {"mean_charges_e": {"Au": -0.91, "Zn": 0.3}, "mean_basin_volumes_Å3": {"Au": 20.9, "Zn": 12.8}}, "structure": {"cell": {"a": 5.552, "c": 4.431}, "sites": [["Au", "2c", "1/3", "2/3", 0.25], ["Zn", "6h", 0.8348, 0.6696, 0.25]], "relaxed_in": "r²SCAN", "starting_structure": "a calculated one from the Materials Project"}, "ground_state": {"method": "r²SCAN", "program": "our DFT code", "energy_above_hull_meV_per_atom": 17, "magnetic_order": "none"}, "notes_on_the_results": {"notes": ["The remaining notes are on the crystal's structure and ground state.", "The crystal lies 17 meV per atom above another structure of this formula, a measured one (COD 1510324) in space group Pm-3n."]}, "run_times": {"this_property": ["Our DFT code, r²SCAN single point with Bader charges (8 atoms, 891 k-points): 29 s on 4 vCPUs (Intel Xeon)."]}}